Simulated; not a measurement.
{"film": "hydrogenated amorphous silicon, with 10% H", "guest": "Au", "method": "Plane-wave PAW DFT in our DFT code, at Γ, in fixed periodic cells with one added atom of the guest. Many starts were proposed by a learned potential, and r²SCAN found every structure here, with a cutoff of 330 eV, coarse grids and a held total spin. Energies are single points at those structures, with a free spin and the program's search for lower electronic states, in r²SCAN, r²SCAN+rVV10 and PBEsol at 570 eV, and in HSE06 and DD-PBE0 at 510 eV. (The cutoffs are smooth, and the program's warnings quote their upper ends, 10% higher.) Another method may prefer another site, spin or path than r²SCAN's. DD-PBE0 is PBE0 with 1/ε∞ of exact exchange, here 0.09. A full shell with a wide gap was tested for a magnetic state only in r²SCAN. There is no spin–orbit coupling, and no thermal or zero-point term. A cell's highest filled and lowest empty Kohn–Sham levels are given where they lie at the guest, shifted for its images, which can put them outside the gap.", "cells": "The film is modelled by 6 periodic cells, with no surface, which were chosen from 20 for a low energy, a wide gap and few dangling bonds. First learned NEP potentials quenched them from the melt at a median rate of about 20 K/ps and a chosen density, with springs against gas molecules, and the learned PET-MAD-S 1.6 annealed those. r²SCAN, in an earlier build of our DFT code, then aged each by keeping whichever of over 100 local disturbances lowered it, and r²SCAN+rVV10 relaxed it to zero stress. This record uses 3 of them.", "check_against_measurements": "We found no measured energy of solution or charge level to check these against. Ten ions' bonds in silica, two silicate glasses and As₂Se₃ were a mean of 3.7% from those in X-ray absorption, and mostly too long, which missed our mark of 3%. The measured ions have compensating charges nearby, which these lack, and six are in a glass of another composition.", "known_errors": "Cells scatter by a median 0.14 eV, and in 10 trials another seed's first search moved the stablest energy by a mean of 0.15 eV (each about 6% of a typical one), and at worst by 0.65 eV. In cells four times as large, 9 energies at charge +1 moved by a mean of 0.02 eV (about 1%), 16 at +2 by 0.10 eV (2%), and 10 at higher charges by 0.25 eV (5%), and at worst by 0.53 eV. About a tenth of charged sites have a potential that is centred away from the guest, and can be further off. VASP's r²SCAN, at the same structures, differed from 21 energies of solution by a mean of 0.04 eV (1.5%). A search twice as hard found a site over 0.1 eV lower for 16 of 81 charges, and ended that much higher for 3. Real films have rarer and deeper sites, and other defects, than a few small cells do, and their density may differ.", "film_alone": {"atoms_in_a_cell": {"H": 12, "Si": 108}, "density_g_per_cm3": 2.16, "r²SCAN_permittivity_at_Γ_as_a_median_of_three_cells": {"static": 11.52, "optical": 11.04}, "gap_at_Γ_eV": {"r²SCAN": 1.27, "r²SCAN+rVV10": 1.26, "PBEsol": 1.04, "HSE06": 1.65, "DD-PBE0": 1.51}}, "definitions": "An energy of solution is that of moving one atom from its own crystal (fcc Au, relaxed in each semilocal method on a dense mesh), or from the vacuum, to the lowest site found in a cell. Any electrons go to or from the middle of that method's gap. A real contact sets another Fermi level, and each eV higher adds the charge × 1 eV, so a negative energy needn't mean that the metal dissolves. A charge is the whole cell's, and needn't be the guest's oxidation state. Its images are corrected by Kumagai and Oba's scheme. Charges from −1 to +3 were tried. A learned potential relaxed over 100 starts in a cell, in its voids and its bonds, and at each charge r²SCAN relaxed the lowest few and some others. The guest replaces no atom, so a slow reaction with the film could end lower. A charge has values only if r²SCAN leaves no loose electron, hole or spin in the film in at least half of the cells, though the film's own bonds may take up or give a pair of electrons. A level under 0 or over the gap lies in a band. Two of the film's atoms count as bonded up to 0.33 Å over their covalent radii's sum, unless both are Si, Ge, B or P and they share two or more N, O or C neighbours. A bond is listed as broken or made only if their distance also changes by over 0.5 Å, and a metal's contacts with metals, Si or Ge aren't listed.", "stablest_charge_at_mid-gap": {"r²SCAN": "−1", "r²SCAN+rVV10": "−1", "PBEsol": "−1", "HSE06": "−1", "DD-PBE0": "−1"}, "its_mean_energy_of_solution_eV": {"from_its_crystal": {"r²SCAN": -0.5, "r²SCAN+rVV10": -0.51, "PBEsol": -0.51}, "from_the_free_atom": {"r²SCAN": -3.93, "r²SCAN+rVV10": -4.33, "PBEsol": -4.25, "HSE06": -3.24, "DD-PBE0": -3.41}}, "references'_moments_μB": {"the_free_atom": 1.0}, "mean_charge_levels_over_the_valence_edge_eV": {"r²SCAN": {"+1/0": 0.4, "0/−1": 0.53}, "r²SCAN+rVV10": {"+1/0": 0.37, "0/−1": 0.51}, "PBEsol": {"+1/0": 0.32, "0/−1": 0.42}, "HSE06": {"+1/0": 0.68, "0/−1": 0.74}, "DD-PBE0": {"+1/0": 0.55, "0/−1": 0.63}}, "methods_agree_on": {"the_stablest_charge": true, "the_sign_from_its_crystal": true, "the_sign_from_the_free_atom": true}, "by_charge": {"−1": {"mean_from_its_crystal_eV": {"r²SCAN": -0.5, "r²SCAN+rVV10": -0.51, "PBEsol": -0.51}, "mean_from_the_free_atom_eV": {"r²SCAN": -3.93, "r²SCAN+rVV10": -4.33, "PBEsol": -4.25, "HSE06": -3.24, "DD-PBE0": -3.41}, "r²SCAN_lowest_sites": {"cell 1": {"from_its_crystal_eV": -0.6, "charge_correction_in_that_eV": 0.11, "film's_bonds_changed": {"broken": {"Si–Si": 3}, "made": {"Si–Si": 1}}, "neighbours_Å": "Si 2.36, Si 2.41, Si 2.44, Si 2.58", "cell's_moment_μB": 0, "atoms_within_3.6_Å_of_the_guest_xyz": "Si -0.06 0.89 -2.19; Si -0.01 -2.41 -0.08; Si -0.58 -0.03 2.37; Si 0.00 2.55 -0.38; Si 1.68 -0.31 2.91; Si -2.00 2.71 0.90"}, "cell 2": {"from_its_crystal_eV": 0.03, "charge_correction_in_that_eV": 0.1, "film's_bonds_changed": {"broken": {"Si–Si": 3}, "made": {"Si–Si": 2}}, "neighbours_Å": "Si 2.40, Si 2.43, Si 2.55, Si 2.93", "cell's_moment_μB": 0, "atoms_within_3.6_Å_of_the_guest_xyz": "Si -1.42 1.93 -0.03; Si -0.69 -2.30 0.35; Si 1.82 -1.76 0.31; Si 2.84 0.22 -0.66; Si 2.11 2.24 0.40; Si -1.79 -1.78 2.33; Si 1.66 1.59 2.60; Si 0.29 3.55 -0.36"}, "cell 3": {"from_its_crystal_eV": -0.93, "charge_correction_in_that_eV": 0.12, "film's_bonds_changed": {"broken": {"Si–Si": 2}, "made": {"Si–Si": 1}}, "neighbours_Å": "Si 2.45, Si 2.53, Si 2.54, Si 2.55", "cell's_moment_μB": 0, "atoms_within_3.6_Å_of_the_guest_xyz": "Si -1.54 0.55 -1.82; Si 0.36 -0.10 2.50; Si 1.84 -1.22 -1.25; Si 0.79 2.12 1.17; H -0.58 1.02 -2.88; H -2.17 -1.74 1.58; Si -1.99 -0.66 2.58; Si 1.39 3.13 -0.95"}}}, "0": {"mean_from_its_crystal_eV": {"r²SCAN": -0.4, "r²SCAN+rVV10": -0.39, "PBEsol": -0.41}, "mean_from_the_free_atom_eV": {"r²SCAN": -3.82, "r²SCAN+rVV10": -4.21, "PBEsol": -4.15, "HSE06": -3.15, "DD-PBE0": -3.29}, "r²SCAN_lowest_sites": {"cell 1": {"from_its_crystal_eV": -0.63, "film's_bonds_changed": {"broken": {"Si–Si": 3}, "made": {"Si–Si": 1}}, "neighbours_Å": "Si 2.36, Si 2.41, Si 2.43, Si 2.59", "cell's_moment_μB": 1.0, "guest's_Hirshfeld_moment_μB": 0.01, "atoms_within_3.6_Å_of_the_guest_xyz": "Si -0.04 0.88 -2.19; Si 0.01 -2.41 -0.05; Si -0.55 -0.02 2.37; Si 0.01 2.56 -0.39; Si 1.71 -0.30 2.92; Si -1.98 2.72 0.90"}, "cell 2": {"from_its_crystal_eV": 0.14, "film's_bonds_changed": {"broken": {"Si–Si": 1}}, "neighbours_Å": "Si 2.37, Si 2.45, Si 2.49, Si 2.50", "cell's_moment_μB": 1.0, "guest's_Hirshfeld_moment_μB": 0.12, "atoms_within_3.6_Å_of_the_guest_xyz": "Si 0.17 2.32 -0.47; Si -0.24 -1.23 2.11; Si 2.37 -0.08 -0.75; Si -2.38 -0.53 0.57; Si 2.00 -2.34 -1.08; Si 1.39 -2.77 1.25; Si 0.69 0.58 3.27; H -1.47 2.54 1.88"}, "cell 3": {"from_its_crystal_eV": -0.7, "film's_bonds_changed": {"broken": {"Si–Si": 2}, "made": {"Si–Si": 1}}, "neighbours_Å": "Si 2.46, Si 2.56, Si 2.57, Si 2.57", "cell's_moment_μB": 1.0, "guest's_Hirshfeld_moment_μB": 0.11, "atoms_within_3.6_Å_of_the_guest_xyz": "Si -1.57 0.48 -1.82; Si 0.27 -0.09 2.55; Si 0.76 2.11 1.24; Si 1.87 -1.18 -1.32; H -0.62 0.95 -2.89; H -2.21 -1.78 1.61; Si -2.06 -0.69 2.62; Si 1.34 3.09 -0.91"}}}, "+1": {"mean_from_its_crystal_eV": {"r²SCAN": -0.16, "r²SCAN+rVV10": -0.13, "PBEsol": -0.21}, "mean_from_the_free_atom_eV": {"r²SCAN": -3.59, "r²SCAN+rVV10": -3.95, "PBEsol": -3.94, "HSE06": -3.01, "DD-PBE0": -3.08}, "r²SCAN_lowest_sites": {"cell 1": {"from_its_crystal_eV": -0.39, "charge_correction_in_that_eV": 0.11, "film's_bonds_changed": {"broken": {"Si–Si": 3}, "made": {"Si–Si": 1}}, "neighbours_Å": "Si 2.36, Si 2.41, Si 2.43, Si 2.60", "cell's_moment_μB": 0, "atoms_within_3.6_Å_of_the_guest_xyz": "Si 0.11 0.85 -2.20; Si 0.10 -2.41 0.01; Si -0.45 0.00 2.38; Si 0.07 2.57 -0.40; Si -1.90 2.74 0.93; Si 1.80 -0.28 2.96; Si -2.40 0.56 -2.58"}, "cell 2": {"from_its_crystal_eV": 0.21, "charge_correction_in_that_eV": 0.12, "film's_bonds_changed": {"broken": {"Si–Si": 1}}, "neighbours_Å": "Si 2.44, Si 2.48, Si 2.49, Si 2.52, Si 2.61", "cell's_moment_μB": 0, "atoms_within_3.6_Å_of_the_guest_xyz": "Si 1.22 -1.27 1.69; Si -0.29 -0.45 -2.42; Si -0.63 1.17 2.10; Si -2.13 1.00 -0.93; Si 1.96 -0.75 -1.54; Si -2.76 0.54 1.36; Si -0.24 3.23 1.18; Si 2.58 -2.34 0.09; Si 3.06 1.30 -1.09"}, "cell 3": {"from_its_crystal_eV": -0.3, "charge_correction_in_that_eV": 0.12, "film's_bonds_changed": {"broken": {"Si–Si": 4}, "made": {"Si–Si": 4}}, "neighbours_Å": "H 2.09, Si 2.44, Si 2.45, Si 2.50, Si 2.66", "cell's_moment_μB": 0, "atoms_within_3.6_Å_of_the_guest_xyz": "H -1.66 0.45 -1.19; Si 1.04 -1.20 -1.85; Si -0.60 0.08 2.37; Si 0.03 2.34 0.88; Si 2.58 -0.58 -0.27; Si 1.41 -1.08 2.95; H -3.00 -1.50 1.21"}}}}, "charges_with_no_value": {"+2": "In r²SCAN a hole lies in the film, or in a new bond between its anions, in most or all of the cells.", "+3": "In r²SCAN a hole lies in the film, or in a new bond between its anions, in most or all of the cells."}, "doubts": ["Some of these results are doubtful; see the notes after them."], "notes_on_the_results": {"doubts": ["No lower charge than the stablest was tried.", "At charge 0 in cell 1, in r²SCAN, r²SCAN+rVV10, PBEsol, HSE06 and DD-PBE0, much of the spin lies in the film, away from the guest.", "At charge 0 in cell 3, the program questions the state or energy in DD-PBE0 (gap_may_close).", "At charge 0 in cell 3, a site that was lower only by the film's own settling was passed over.", "At charge +1 in cell 3, the film ends 1.07 eV lower in r²SCAN once the guest is taken out again, and that gain isn't counted."]}, "run_times": ["the guest's starting places, by geometry alone, 3 runs: 11 to 12 s each on 4 vCPUs (AMD EPYC).", "relaxations with a learned potential, and not DFT, 30 runs (121 atoms): 2 to 18 s each on one shared H100.", "relaxations at each charge, in r²SCAN at the searches' cutoff, in our DFT code, 3 runs (121 atoms): 134 to 177 s each on one H200.", "single points in r²SCAN, then r²SCAN+rVV10, then PBEsol, with the search for lower states, in our DFT code, 12 runs (120 to 121 atoms): 88 to 715 s each on 8 vCPUs (AMD EPYC, AMD EPYC 9755).", "single points in HSE06, then DD-PBE0, with the search for lower states, in our DFT code, 11 runs (120 to 121 atoms): 24 to 46 s each on one H200.", "relaxations of the film with the guest taken out, in r²SCAN at the searches' cutoff, in our DFT code, 6 runs (120 atoms): 462 to 1,164 s each on 4 vCPUs (AMD EPYC).", "single points in r²SCAN, with the search for lower states, in our DFT code, 6 runs (120 atoms): 63 to 217 s each on 8 vCPUs (AMD EPYC, AMD EPYC 9755).", "relaxations at each charge, in r²SCAN at the searches' cutoff, in our DFT code (121 atoms): 177 s on 4 vCPUs (AMD EPYC).", "single points in HSE06, then DD-PBE0, with the search for lower states, in our DFT code (121 atoms): 27 s on one H100.", "the free atom in r²SCAN, in our DFT code (1 atoms): 26 s on 8 vCPUs (AMD EPYC).", "the free atom in r²SCAN+rVV10, in our DFT code (1 atoms): 33 s on 8 vCPUs (AMD EPYC).", "the free atom in PBEsol, in our DFT code (1 atoms): 16 s on 8 vCPUs (AMD EPYC).", "the free atom in HSE06, in our DFT code (1 atoms): 22 s on 8 vCPUs (AMD EPYC).", "the free atom in DD-PBE0, in our DFT code (1 atoms): 33 s on 8 vCPUs (AMD EPYC).", "the guest's own crystal, relaxed in r²SCAN, in our DFT code (1 atoms): 10 s on 8 vCPUs (AMD EPYC).", "the guest's own crystal, relaxed in r²SCAN+rVV10, in our DFT code (1 atoms): 11 s on 8 vCPUs (AMD EPYC).", "the guest's own crystal, relaxed in PBEsol, in our DFT code (1 atoms): 8 s on 8 vCPUs (AMD EPYC)."]}